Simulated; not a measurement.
{"material": "amorphous Zn₅₆Ga₂₆Sn₁₈ oxide", "nominal_atomic_percent": {"Ga": 11.26, "O": 56.71, "Sn": 7.79, "Zn": 24.24}, "how_its_cells_were_made": "The learned potential PET-MAD-S 1.6 cooled 6 melts of about 103 atoms (starting temperature 2800 to 3400 K) at 62 to 74 K/ps, with its pressure corrected to DFT's, to 45% of their starting temperature, and then to 300 K in a few ps. VASP, in r²SCAN+rVV10 without spin, then relaxed each glass's atoms and volume at 0 K. Springs kept the hot anions from pairing. So fast a quench leaves more disorder than a real glass has, and the composition may really crystallise or unmix.", "cell": "Number 2 of 6. One cell's values scatter about the glass's.", "atoms_in_the_cell": {"Ga": 12, "O": 59, "Sn": 8, "Zn": 25}, "structure": {"method": "A learned potential's quench, last relaxed in r²SCAN+rVV10 by our DFT code.", "cubic_cell_side_angstrom": 10.672, "positions_angstrom": {"Ga": [[7.71, 4.43, 6.57], [2.21, 2.79, 4.48], [2.73, 8.29, 2.01], [10.28, 4.8, 4.68], [8.92, 5.63, 2.24], [9.7, 10.3, 6.41], [6.18, 2.25, 2.11], [6.44, 9.73, 5.85], [2.31, 0.07, 8.92], [6.08, 4.84, 3.44], [4.84, 4.17, 8.15], [3.3, 10.66, 5.74]], "O": [[0.88, 4.2, 8.25], [4.14, 2.5, 8.8], [1.54, 7.95, 0.52], [3.14, 3.99, 3.48], [6.74, 0.93, 5.7], [10.39, 8.86, 4.09], [5.63, 9.33, 7.57], [0.73, 9.98, 9.52], [3.49, 4.8, 9.51], [8.1, 9.56, 6.98], [6.18, 10.29, 10.59], [3.68, 4.47, 6.64], [8.09, 6.22, 7.03], [7.05, 5.95, 2.25], [4.15, 7.83, 9.69], [9.85, 10.65, 1.84], [6.9, 1.16, 8.75], [1.09, 5.2, 0.16], [0.47, 6.22, 5.84], [8.76, 3.78, 8.34], [3.5, 1.78, 5.36], [9.64, 0.65, 4.83], [9.74, 7.25, 1.62], [6.98, 0.58, 2.85], [3.01, 9.92, 7.44], [6.57, 5.2, 5.22], [7.41, 2.04, 0.73], [2.3, 2.62, 0.67], [8.86, 10.28, 10.04], [4.47, 1.44, 2.18], [1.81, 7.26, 3.34], [3.45, 6.48, 1.39], [5.46, 4.0, 1.7], [2.12, 7.03, 8.31], [1.47, 1.62, 8.49], [1.74, 10.1, 4.96], [7.07, 8.52, 4.53], [0.06, 8.76, 6.83], [6.28, 3.31, 7.03], [3.09, 7.56, 5.86], [5.16, 6.51, 7.44], [6.51, 2.99, 3.83], [10.01, 6.74, 9.13], [7.54, 8.72, 1.78], [9.64, 1.19, 7.47], [6.28, 4.68, 9.36], [9.05, 6.17, 4.09], [10.35, 2.76, 10.48], [1.83, 10.02, 2.11], [0.98, 3.67, 5.49], [4.91, 6.33, 3.76], [9.05, 3.62, 5.58], [1.19, 1.87, 3.16], [8.62, 5.13, 0.37], [3.54, 0.06, 10.27], [4.76, 9.91, 4.95], [4.48, 8.94, 2.15], [7.32, 7.89, 9.56], [10.48, 4.55, 2.73]], "Sn": [[10.09, 4.69, 9.67], [7.88, 10.63, 1.14], [2.29, 3.18, 9.39], [1.24, 8.06, 5.19], [7.25, 9.77, 8.84], [3.94, 8.07, 7.67], [0.39, 0.04, 3.5], [2.69, 6.47, 10.21]], "Zn": [[7.58, 6.86, 5.24], [4.65, 5.89, 5.67], [10.19, 1.07, 9.41], [4.76, 9.11, 0.22], [8.73, 7.41, 0.01], [6.03, 7.8, 2.86], [0.77, 6.33, 1.76], [0.47, 3.02, 1.59], [6.51, 5.14, 0.51], [0.64, 8.22, 8.79], [1.95, 5.29, 6.89], [3.65, 3.42, 1.73], [5.34, 2.44, 5.5], [9.82, 6.93, 7.16], [7.72, 1.75, 7.16], [5.09, 10.54, 3.19], [2.85, 0.78, 1.3], [8.84, 8.33, 3.16], [3.15, 5.84, 3.23], [5.14, 1.11, 9.62], [0.34, 9.53, 0.71], [6.75, 6.46, 8.49], [7.98, 1.57, 4.33], [7.52, 2.95, 9.67], [10.5, 2.9, 6.95]]}}, "density": {"method": "The volume that VASP's r²SCAN+rVV10 gave after the learned potential's quench.", "known_error": "It was 4% from the measured density (root mean square) in 45 oxide glasses and dense films.", "g_per_cm3": 5.96}, "thermal_conductivity": {"method": "Calculated by the harmonic theory of Allen and Feldman, in r²SCAN+rVV10 without spin, by our plane-wave PAW DFT code. That relaxed the cell's atoms again at its volume, to 0.003 eV/Å, and found its force constants by perturbation theory, at 500 eV and Γ. They were interpolated to 4×4×4 wavevectors, with the long-ranged forces of the Born charges. A mode's diffusivity sums its couplings to the others by the heat flux, and we gave that sum's delta function a Gaussian's standard deviation of 0.97 meV, which is four spacings of the lower half of the modes. The modes have Bose–Einstein statistics, and the structure is frozen at every temperature. Anharmonicity, the long free paths of sound waves, any electrons' heat and a film's interfaces are left out.", "known_error": "It usually reads low, and it failed its check on films. For about 55 bulk oxide glasses at room temperature, it gave a median 0.8 of the measured value, and 0.65 to 1.1 for eight in ten. About a quarter of those were measured as diffusivities, which we multiplied by our own heat capacities. For 19 oxide and nitride films the median was 0.8 too, but that range was 0.5 to 1.6, and it predicted the changes between one laboratory's films no better than assuming none. In–Zn and In–Ga–Zn oxides read 0.45 to 0.75, and no oxide of Hf or Zr could be checked. Other temperatures are nearly unchecked, and the cold values can be much lower still, as Si₃N₄'s was at 100 K.", "at_300_k_w_per_m_k": 0.88, "along_x_y_and_z_at_300_k_w_per_m_k": [0.882, 0.853, 0.904], "by_temperature_w_per_m_k": {"100 K": 0.482, "150 K": 0.642, "200 K": 0.752, "250 K": 0.828, "300 K": 0.88, "400 K": 0.943, "500 K": 0.977, "600 K": 0.997}}, "dielectric_response": {"method": "Perturbation theory in r²SCAN+rVV10 by our DFT code, on a shifted 2×2×2 mesh, with the ions' part from the harmonic modes at Γ. One soft mode can dominate that part in a cell.", "known_error": "These weren't themselves checked against measurements. In 356 oxide cells both constants were a median 2% above those of a method in VASP, whose static constant erred by about 25% against measured oxides. That one was 1.6 to 1.8 times too high for five of nine films with much La or Zr, and only 0.4 to 0.6 of the four highest measured constants, those of Nb₂O₅, SrTa₂O₆, LaLuO₃ and a bismuth borate.", "electronic_dielectric_constant": 4.12, "static_dielectric_constant": 14.7, "mean_born_charges_e": {"Ga": 2.97, "O": -2.07, "Sn": 4.02, "Zn": 2.17}}, "run_times": ["r²SCAN+rVV10 relaxation, perturbation theory with a field and Allen–Feldman sums in our DFT code (104 atoms): 669 s on 16 vCPUs (AMD EPYC)."]}